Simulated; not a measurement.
{"formula": "Ba2YInS5", "space_group": "Cmc2_1", "property": "Seebeck coefficient against doping and temperature", "of": {"carriers": "electrons"}, "method": {"name": "Boltzmann equation at a constant relaxation time, on HSE06's bands with spin–orbit coupling, as our own script fitted them to its levels and r²SCAN's", "program": "The DFT code and BoltzTraP2 26.3.1", "known_error": "In our only tests with gaps over 1 eV in r²SCAN, on three oxides and TiCoSb, whose gaps reach 2.2 eV, it fell short of all 14 measured coefficients, typically by a third. Our checks add no k-points between the lines that a note describes, so a value can occasionally be off by several times what they show, above all where many bands cross near an edge, as in a supercell."}, "notes": ["Each mass is that of one parabolic band with as many electrons and the same conductivity or Seebeck coefficient.", "The values without an axis are for grains of all orientations side by side.", "While one sign of carrier conducts, the coefficient depends on how the relaxation time changes with energy, and not on its length. The second set of values has scattering in proportion to the density of states, which in doped crystals missed measurements by more, nearly always falling short, and sometimes had the wrong sign.", "Doping only moves the Fermi level in the static crystal's bands, which is crude at 10²¹ per cm³. Phonon drag and polarons are left out, and whether the crystal can be so doped or so heated isn't calculated.", "The remaining notes are on the crystal's structure and ground state.", "The gap in r²SCAN+rVV10 is typically 20 to 30% too narrow, by our tests."], "caution": "Some of these results are doubtful; see the notes after them.", "values": {"net_doping_per_cm3": [1e+18, 1e+19, 1e+20, 1e+21], "seebeck_coefficient_microvolt_per_K": {"300 K": [-359, -176, -60, null], "600 K": [-462, -270, -119, null], "900 K": [-534, -339, -170, null]}, "seebeck_coefficient_with_scattering_by_density_of_states_microvolt_per_K": {"300 K": [-307, -127, -12, null], "600 K": [-394, -202, -48, null], "900 K": [-450, -255, -86, null]}, "seebeck_coefficient_by_axis_microvolt_per_K": {"a": {"300 K": [-363, -180, -67, null], "600 K": [-472, -280, -129, null], "900 K": [-546, -351, -181, null]}, "b": {"300 K": [-348, -162, -23, null], "600 K": [-426, -232, -55, null], "900 K": [-472, -275, -90, null]}, "c": {"300 K": [-359, -176, -60, null], "600 K": [-464, -272, -121, null], "900 K": [-536, -341, -172, null]}}, "conductivity_over_relaxation_time_1e18_per_ohm_m_s": {"300 K": [0.083, 0.81, 6.8, null], "600 K": [0.075, 0.74, 6.4, null], "900 K": [0.067, 0.67, 6.0, null]}, "conductivity_over_relaxation_time_by_axis_1e18_per_ohm_m_s": {"a": {"300 K": [0.13, 1.3, 12, null], "600 K": [0.12, 1.2, 11, null], "900 K": [0.12, 1.2, 11, null]}, "b": {"300 K": [0.045, 0.42, 2.4, null], "600 K": [0.034, 0.33, 2.0, null], "900 K": [0.025, 0.23, 1.5, null]}, "c": {"300 K": [0.074, 0.72, 6.2, null], "600 K": [0.068, 0.66, 5.9, null], "900 K": [0.061, 0.6, 5.5, null]}}, "fermi_level_above_the_conduction_band_bottom_eV": {"300 K": [-0.04, 0.03, 0.19, null], "600 K": [-0.14, -0.02, 0.17, null], "900 K": [-0.28, -0.09, 0.13, null]}, "conductivity_mass_in_electron_masses": {"300 K": [0.34, 0.35, 0.41, null], "600 K": [0.37, 0.38, 0.44, null], "900 K": [0.42, 0.42, 0.47, null]}, "seebeck_mass_in_electron_masses": {"300 K": [0.35, 0.36, 0.44, null], "600 K": [0.39, 0.4, 0.48, null], "900 K": [0.46, 0.46, 0.53, null]}, "highest_power_factor_over_relaxation_time_1e10_W_per_m_K2_s": {"300 K": 3.4, "600 K": 11, "900 K": 21}, "doping_at_that_power_factor_per_cm3": {"300 K": 5e+20, "600 K": 4e+20, "900 K": 4e+20}, "seebeck_coefficient_at_that_power_factor_microvolt_per_K": {"300 K": -38, "600 K": -72, "900 K": -104}, "with_a_coefficient_of_at_least_100_microvolt_per_K": {"highest_power_factor_over_relaxation_time_1e10_W_per_m_K2_s": {"300 K": 2.7, "600 K": 9.7}, "doping_at_that_power_factor_per_cm3": {"300 K": 2e+19, "600 K": 2e+20}, "seebeck_coefficient_at_that_power_factor_microvolt_per_K": {"300 K": -121, "600 K": -101}}, "gap_of_these_bands_eV": 2.69}, "structure": {"cell": {"a": 4.12, "b": 17.97, "c": 12.887}, "sites": [["Ba", "4a", 0, 0.115, 0], ["Ba", "4a", 0, 0.1343, 0.3705], ["Y", "4a", 0, 0.2121, 0.6645], ["In", "4a", 0, 0.4518, 0.2411], ["S", "4a", 0, 0.0508, 0.6323], ["S", "4a", 0, 0.2893, 0.0269], ["S", "4a", 0, 0.3154, 0.3087], ["S", "4a", 0, 0.3581, 0.6821], ["S", "4a", 0, 0.4944, 0.9116]], "relaxed_in": "r²SCAN+rVV10", "starting_structure": "a calculated one from the Alexandria database"}, "ground_state": {"method": "r²SCAN+rVV10", "program": "dft", "energy_above_hull_meV_per_atom": 5, "magnetic_order": "none"}, "notes_on_the_results": {"notes": ["The bands are r²SCAN's, corrected by a fit to HSE06's own levels at 36 k-points. Near the edges the fit misses a point that is left out of it by about 2 meV, on average.", "The bands have a gap of 2.69 eV, against a gap of 2.14 eV in r²SCAN with spin–orbit coupling.", "The sums count the calculated bands' states within 1.2 eV of the band edges, with BoltzTraP2's limit on the Fermi function's argument (fd._FD_XMAX) set to 60. For the second set, our script finds the mean squared velocity at each energy in bins of 0.005 meV, on up to eight randomly shifted k-meshes.", "BoltzTraP2 interpolated the bands from 231 k-points that symmetry leaves distinct, and misses further points near the edges by about 1 meV. The crystal's lattice planes lie up to 12.9 Å apart, so each k-point near a band edge was put on a line of 12 across the zone, at right angles to those planes. As a check, the sums were repeated with lines of half as many, and with a Fourier series that is smoother from one line to the next, each time with other random shifts. That changes the given tables of Seebeck coefficients and conductivities by 3% or less, with a coefficient's size taken as at least 86 μV/K and at most 500.", "A null Seebeck coefficient at one doping is where the Fermi level would lie over 0.5 eV beyond the gap, which wasn't calculated.", "The highest power factor is sought among the dopings of 10¹⁷ to 10²¹ per cm³ that give the coefficient the carriers' own sign, and leave the Fermi level within 0.5 eV of the gap. At 300 and 600 K its coefficient is under 100 μV/K in size, so the carriers' own conduction of heat would leave a poor thermoelectric."]}, "run_times": {"this_property": ["r²SCAN single point (18 atoms, 20 k-points): 20 s on 4 vCPUs (AMD EPYC).", "r²SCAN single point (18 atoms, 120 k-points): 22 s on 16 vCPUs (AMD EPYC).", "r²SCAN single point with band energies (18 atoms, 20 k-points, bands at 48 k-points): 25 s on 16 vCPUs (AMD EPYC).", "r²SCAN single point with band energies (18 atoms, 20 k-points, bands at 4 k-points): 21 s on 4 vCPUs (AMD EPYC).", "r²SCAN+SOC single point with band energies, 5 runs (18 atoms, 20 k-points): from 15 s (bands at 9 k-points) to 64 s (bands at 28 k-points) on 16 vCPUs, summing to 3.9 min.", "Gaussian-process model of a hybrid's correction to the bands, 3 runs: 1 s each on 4 vCPUs (AMD EPYC), summing to 3 s.", "HSE06+SOC single point with band energies, 3 runs (18 atoms, 10 k-points, light settings): from 4.3 min (bands at 9 k-points) to 6.2 min (bands at 12 k-points) on 32 vCPUs (Intel Xeon), summing to 16 min.", "r²SCAN+SOC single point with band energies, 2 runs (18 atoms, 20 k-points): 94 s (bands at 68 k-points) and 18 min (bands at 69 k-points) on 16 vCPUs (Intel Xeon).", "BoltzTraP2, band interpolation and Boltzmann transport, 3 runs (18 atoms, 38 bands): from 31 s (168 irreducible k-points) to 48 s (231 irreducible k-points) on 4 vCPUs (AMD EPYC), summing to 1.9 min.", "Together these used 15 vCPU-hours."]}}